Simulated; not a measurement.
{"formula": "Na3NdSc2Te6", "space_group": "C2/m", "property": "relaxed structure and formation energy", "method": {"name": "r²SCAN+rVV10", "program": "our DFT code"}, "notes": ["A learned potential took the relaxation's first steps, and DFT finished it. No distortion of lower symmetry was looked for, except any that an order of spins or orbitals brings, so the crystal may be unstable against one.", "The values with spin–orbit coupling rest on a further run, with no atom moved. All the others leave it out. In our tests on six compounds, our DFT code and VASP differed by 0.01 eV per atom on average in the coupling's effect on the formation energy.", "The hull is built from a list of measured and predicted phases of these elements, in the same method. Most of those were relaxed by a learned potential and then loosely by DFT, which in a few left the potential's cell as it was.", "A label such as Na1 counts that element's sites, in the structure's order.", "The formation energy is relative to bcc Na, double hcp Nd, hcp Sc (ferromagnetic in r²SCAN+rVV10, unlike the real metal; the moments lower that metal by about 40 meV per Sc atom) and trigonal Te.", "Our list of phases has no other structure of this formula, so none was compared.", "Nd is calculated as trivalent, with its 4f electrons held in the core, so their moment and levels are left out. Its PAW file is pslibrary's, regenerated with an added f projector that was set by agreement with VASP.", "Holding 4f in the core leaves false steps in formation energy from one lanthanide to the next. The energy above the hull mostly cancels these steps. A frozen 4f shell overstates the lanthanides' contraction. In our r²SCAN tests against measured cells, insulators' volumes were typically 2% too large with Pr or Nd and 1 to 2% too small with Dy to Tm, against 0.5% too large with Y, La or Lu.", "Without spin–orbit coupling, a narrow gap in r²SCAN+rVV10 of a compound of Sb, Te, Hg or Tl can be too wide as well as too narrow.", "With spin–orbit coupling a gap in r²SCAN+rVV10 is usually too narrow, so it needn't be nearer the real one than the gap without.", "Its values with spin–orbit coupling are our DFT code's without it, plus the changes that VASP finds in r²SCAN, since our DFT code can't add it with our PAW files that hold 4f electrons in the core."], "structure": {"cell": {"a": 7.481, "b": 12.965, "c": 7.824, "beta": 108.7}, "sites": [["Na", "2a", 0, 0, 0], ["Na", "4g", 0, 0.3402, 0], ["Nd", "2d", 0, 0.5, 0.5], ["Sc", "4h", 0, 0.1679, 0.5], ["Te", "4i", 0.2237, 0, 0.7283], ["Te", "8j", 0.2468, 0.1761, 0.2702]], "relaxed_in": "r²SCAN+rVV10", "before_relaxation": {"source": "a calculated one from the Alexandria database", "space_group": "C2/m", "cell": {"a": 7.529, "b": 13.052, "c": 7.954, "beta": 108.55}, "sites": [["Na", "2a", 0, 0, 0], ["Na", "4g", 0, 0.3402, 0], ["Nd", "2d", 0, 0.5, 0.5], ["Sc", "4h", 0, 0.168, 0.5], ["Te", "4i", 0.2224, 0, 0.7252], ["Te", "8j", 0.2476, 0.1763, 0.2735]]}}, "values": {"formation_energy_eV_per_atom": -1.454, "energy_above_hull_meV_per_atom": 12, "band_gap_eV": 1.1, "gap_is_direct": false, "least_direct_gap_eV": 1.73, "density_g_per_cm3": 4.94, "volume_Å3_per_atom": 29.95, "magnetic_order_without_4f_moments": "none", "formation_energy_with_spin_orbit_eV_per_atom": -1.441, "band_gap_with_spin_orbit_eV": 0.82, "least_direct_gap_with_spin_orbit_eV": 1.45, "dimensions_of_bonding": 3, "is_polar": false, "nearest_neighbours_Å": {"Sc–Te": 2.95, "Na–Te": 3.1, "Nd–Te": 3.14}, "neighbours": {"Na1": "6 Te (2 at 3.10 and 4 at 3.25 Å) [NaTe₆ octahedron, angles 83 to 97°]", "Na2": "6 Te (2 at 3.15, 2 at 3.20 and 2 at 3.27 Å) [NaTe₆ octahedron, angles 82 to 99°]", "Nd": "6 Te at 3.14 Å [NdTe₆ octahedron, angles 87 to 93°]", "Sc": "6 Te (2 at 2.95, 2 at 2.96 and 2 at 2.97 Å) [ScTe₆ octahedron, angles 86 to 94°]", "Te1": "2 Sc at 2.97 Å, 3 Na (1 at 3.10 and 2 at 3.20 Å) and 1 Nd at 3.14 Å", "Te2": "2 Sc at 2.95 and 2.96 Å, 1 Nd at 3.14 Å and 3 Na (1 at 3.15, 1 at 3.25 and 1 at 3.27 Å)"}, "lowest_mixture_of_other_formulas": [{"formula": "NaScTe2", "space_group": "R-3m", "share_of_atoms": 0.667, "formation_energy_eV_per_atom": -1.409, "structure_is_by_analogy": true}, {"formula": "NaNdTe2", "space_group": "R-3m", "share_of_atoms": 0.333, "formation_energy_eV_per_atom": -1.579, "structure_is_by_analogy": true}], "energy_above_that_mixture_meV_per_atom": 12}, "notes_on_the_results": {"notes": ["Through its 6 Te, each Na shares edges with 6 Na, 2 Nd and 4 Sc, and corners with 2 Nd and 4 Sc. Through its 6 Te, Nd shares edges with 6 Na and 6 Sc, and corners with 6 Na. Through its 6 Te, Sc shares edges with 6 Na, 3 Nd and 3 Sc, and corners with 6 Na.", "No moments survive from a start with parallel spins.", "The band gap is indirect, from Γ to the zone-boundary point k = (0, 1, 0). The least direct gap lies at Γ. Here k is in the reciprocal axes of the conventional cell.", "In VASP's r²SCAN, the gap with spin–orbit coupling is 0.84 eV, against 1.12 eV without it. Its band edges weren't searched for again with spin–orbit coupling, so its gap with that may be too wide."], "on_the_method": {"known_error": "On compounds with a large volume per atom in our tests, it missed measured formation enthalpies by 0.06 eV per atom and volumes by 1.7% on average. Its competing phases and elements may have used any of our builds. Put on one zero, their energies agreed within 0.13 meV per atom in nine of ten, but about one magnetic run in fifty ended in another state."}}, "run_times": {"relaxation_and_ground_state": ["The learned potential PET-OMat, first guess at the structure, which DFT may not use (12 atoms): 7 s on 4 vCPUs (AMD EPYC).", "Our DFT code, r²SCAN+rVV10 single point (12 atoms, 3×3×3 k-mesh, spin-polarised): 30 s on 4 vCPUs (Intel Xeon).", "Our DFT code, r²SCAN+rVV10 single point (12 atoms, 108 k-points): 12 s on 16 vCPUs (Intel Xeon).", "Our DFT code, r²SCAN+rVV10 relaxation (12 atoms, 3×3×3 k-mesh, 5 steps): 9 s on 16 vCPUs (Intel Xeon).", "Our DFT code, r²SCAN+rVV10 single point with band energies, 3 runs (12 atoms, 3×3×3 k-mesh): from 10 s (bands at 30 k-points) to 12 s (bands at 69 k-points) on 16 vCPUs (Intel Xeon), summing to 33 s."]}}